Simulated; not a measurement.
{"formula": "Gd3Co3Ga", "space_group": "Cmcm", "property": "relaxed structure and formation energy", "method": {"name": "r²SCAN", "program": "dft", "known_error": "On magnetic metals in our tests, it missed measured formation enthalpies by 0.08 eV per atom and volumes by 2% on average. Its competing phases and elements may have used one too. Put on one zero, their energies agreed within 0.13 meV per atom in nine of ten, but about one magnetic run in fifty ended in another state."}, "notes": ["A learned potential took the relaxation's first steps, and DFT finished it. No distortion of lower symmetry was looked for, except any that an order of spins or orbitals brings, so the crystal may be unstable against one.", "The hull is built from a list of measured and predicted phases of these elements, in the same method. Most of those were relaxed by a learned potential and then loosely by DFT, which in a few left the potential's cell as it was.", "In our tests the cohesive energies of 22 transition metals missed by 0.4 eV per atom on average, and a compound carries its elements' errors in proportion.", "The states at the Fermi level are averaged over about 0.1 eV.", "A label such as Gd1 counts that element's sites, in the structure's order.", "Our list of phases has no other structure of this formula, so none was compared.", "r²SCAN puts the magnetic metals Cr, Fe and Co too low in energy beside many of their compounds, so one that has been made can seem unstable, most of all where that element is among its competing phases. In our tests, the formation energies of CoSb, Co₂P, Zr₂Co, HfCo₂, FeGe, FeSi and Cr₃Si lay about 0.1 to 0.2 eV per atom above measured ones, but those of Pt's alloys with Cr or Fe (CrPt₃, FePt, FePt₃ and Fe₃Pt) lay about as far below.", "r²SCAN can give a metal moments that are too large, or that the real one lacks, and can choose the wrong order."], "values": {"formation_energy_eV_per_atom": -0.219, "energy_above_hull_meV_per_atom": 52, "cohesive_energy_eV_per_atom": 4.37, "band_gap_eV": 0.0, "states_at_fermi_level_per_eV_per_atom": 0.67, "unenhanced_sommerfeld_coefficient_mJ_per_K2_per_mol_of_atoms": 1.59, "density_g_per_cm3": 8.64, "volume_Å3_per_atom": 19.73, "magnetic_order": "ferrimagnetic", "kind_of_order_is_decided_in_this_method": true, "net_moment_μB_per_formula_unit": 18.88, "dimensions_of_bonding": 3, "is_polar": false, "nearest_neighbours_Å": {"Co–Co": 2.32, "Co–Ga": 2.49, "Gd–Co": 2.84}, "neighbours": {"Gd1": "7 Co (2 at 2.84, 4 at 3.09 and 1 at 3.25 Å), 2 Ga at 3.15 Å and 6 Gd (2 at 3.46 and 4 at 3.55 Å)", "Gd2": "6 Co at 2.92 to 3.03 Å, 3 Ga (1 at 3.10 and 2 at 3.42 Å) and 6 Gd at 3.45 to 3.63 Å", "Co1": "2 Co at 2.32 Å (126° apart) and 7 Gd (2 at 2.84, 4 at 3.01 and 1 at 3.25 Å)", "Co2": "2 Co at 2.32 and 2.55 Å, 2 Ga at 2.49 Å and 6 Gd at 2.92 to 3.09 Å", "Ga": "4 Co at 2.49 Å and 8 Gd (2 at 3.10, 2 at 3.15 and 4 at 3.42 Å) [icosahedron]"}, "lowest_mixture_of_other_formulas": [{"formula": "Gd2Co3", "space_group": "Cmce", "share_of_atoms": 0.714, "formation_energy_eV_per_atom": -0.099, "structure_is_by_analogy": true}, {"formula": "GdGa", "space_group": "Cmcm", "share_of_atoms": 0.286, "formation_energy_eV_per_atom": -0.704, "structure_is_from": "the Materials Project"}], "energy_above_that_mixture_meV_per_atom": 52}, "structure": {"cell": {"a": 4.287, "b": 10.23, "c": 12.595}, "sites": [["Gd", "4c", 0, -0.0143, 0.25], ["Gd", "8f", 0, 0.2737, 0.1058], ["Co", "4c", 0, 0.6683, 0.25], ["Co", "8f", 0, 0.434, 0.5857], ["Ga", "4a", 0, 0, 0]], "relaxed_in": "r²SCAN", "before_relaxation": {"source": "a calculated one from the Open Quantum Materials Database", "space_group": "Cmcm", "cell": {"a": 4.132, "b": 10.019, "c": 12.903}, "sites": [["Gd", "4c", 0, 0.0047, 0.25], ["Gd", "8f", 0, 0.2943, 0.1029], ["Co", "4c", 0, 0.7023, 0.25], ["Co", "8f", 0, 0.4159, 0.5955], ["Ga", "4a", 0, 0, 0]]}}, "notes_on_the_results": {"notes": ["The formation energy is relative to ferromagnetic hcp Gd, ferromagnetic fcc Co (lower in r²SCAN than its usual form) and α-Ga."]}, "run_times": {"relaxation_and_ground_state": ["r²SCAN single point, 2 runs (14 atoms, 40 k-points, spin-polarised): 31 to 33 s each on 4 vCPUs (AMD EPYC).", "r²SCAN single point, 37 runs (spin-polarised): from 18 s (14 atoms, 160 k-points, light settings) to 72 s (28 atoms, 162 k-points) on 16 vCPUs (AMD EPYC), summing to 20 min.", "r²SCAN relaxation, 5 runs (spin-polarised): from 38 s (14 atoms, 180 k-points, 6 steps) to 1.9 min (14 atoms, 180 k-points, 7 steps) on 16 vCPUs (AMD EPYC), summing to 5.4 min.", "r²SCAN single point, 33 runs (spin-polarised, light settings): from 43 s to 8.0 min (both of those: 14 atoms, 160 k-points) on 16 vCPUs (AMD EPYC), summing to 72 min.", "r²SCAN single point with band energies (14 atoms, 324 k-points, bands at 147 k-points, spin-polarised): 97 s on 16 vCPUs (Intel Xeon).", "Together these used 27 vCPU-hours."]}}